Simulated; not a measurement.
{"formula": "NaPuS2", "space_group": "R-3m", "property": "effective masses", "method": {"name": "r²SCAN without spin–orbit coupling or phonons, as the bare bands' conductivity masses, averaged over each edge's carriers at 300 K", "program": "The DFT code and BoltzTraP2 26.3.1", "known_error": "We have no test on magnets or on bands as narrow as its electrons', whose masses depend strongly on the functional, and whose real carriers often hop as small polarons."}, "notes": ["A carrier's mass is the harmonic mean over directions.", "The distance to the next band is the least at one k-point, among the states within 0.1 eV of the edge.", "The masses are averaged over magnetic domains.", "A density-of-states mass is that of one band with both spins which would hold as many carriers.", "The moments are held in their order, which a real crystal may have lost at 300 K. Another order, even of nearly the same energy, can halve or double a heavy mass.", "Values are capped at 50 mₑ. A heavier mass is only rough, and the interpolation's noise can make it far too light.", "In reality an actinide's 5f bands are much changed by spin–orbit coupling and by correlation, which are left out, so the figures for any edge that is made of them are only a rough guide.", "Coordinates of k are in the reciprocal axes of the conventional cell.", "The remaining notes are on the crystal's structure and ground state.", "A partly filled 5f shell has several states in r²SCAN, and a calculation can end in one that is up to 0.1 eV per atom above the lowest, with another gap and another ranking of the magnetic orders.", "r²SCAN puts the filled 5f levels of plutonium too high and the empty ones too low, so the real gap may be much wider than r²SCAN's.", "r²SCAN can choose the wrong magnetic order, or give one to a crystal that really has none."], "caution": "Some of these results are doubtful; see the notes after them.", "values": {"electron_mass_mₑ": 11, "electron_masses_by_direction_mₑ": {"in the ab plane": 7.7, "along c": "over 50"}, "electron_density_of_states_mass_mₑ": 14, "effective_density_of_conduction_states_at_300_K_per_cm3": 1.3e+21, "conduction_bottom_at": "zone-boundary point k = (0.5, 0, 0.5)", "distance_to_the_next_conduction_band_of_its_spin_eV": 0.05, "distance_to_the_conduction_bottom_of_the_other_spin_eV": 1.16, "hole_mass_mₑ": 0.69, "hole_masses_by_direction_mₑ": {"in the ab plane": 0.47, "along c": 6.7}, "hole_density_of_states_mass_mₑ": 0.66, "effective_density_of_valence_states_at_300_K_per_cm3": 1.4e+19, "valence_top_at": "Γ", "distance_to_the_next_valence_band_of_its_spin_eV": 0.56, "distance_to_the_valence_top_of_the_other_spin_eV": 2.16}, "structure": {"cell": {"a": 4.096, "c": 19.73}, "sites": [["Na", "3a", 0, 0, 0], ["Pu", "3b", 0, 0, 0.5], ["S", "6c", 0, 0, 0.2437]], "relaxed_in": "r²SCAN", "starting_structure": "a calculated one from the Open Quantum Materials Database"}, "ground_state": {"method": "r²SCAN", "program": "dft", "energy_above_hull_meV_per_atom": 0, "magnetic_order": "ferromagnetic", "kind_of_order_is_decided_in_this_method": false}, "notes_on_the_results": {"notes": ["Electrons, whose edge lies at the zone-boundary point k = (0.5, 0, 0.5): 7.71 mₑ in the ab plane and 82 along c, with a harmonic mean of 11.0. Their density-of-states mass, that of one band with both spins which would hold as many carriers as all their valleys do, is 14.1 mₑ. At the edge's own wavevector, the next band of its spin lies 0.34 eV higher. Among the states within 0.1 eV of the edge, that vertical distance falls to about 0.05 eV. The other spin's edge lies about 1.16 eV higher.", "HSE06 puts the conduction bottom at zone-boundary point k = (0, 0.5, 1), so the electrons' masses may differ from these.", "The gap of these bands, 0.31 eV, is well under HSE06's, 1.62, so their edges may be other states than the real ones, or have other shapes.", "The remaining notes are on the crystal's structure and ground state.", "The ground state's moments on plutonium are the spins alone, without the orbital moments that spin–orbit coupling brings. The real moments on plutonium, and their order, may be quite different, or they may vanish.", "The gap depends on the magnetic order: on the k-points of the final runs in r²SCAN, an order with opposed spins at +6.8 meV per Pu has a gap about 0.6 eV wider than the given order's.", "A distortion to a lower symmetry strains the crystal by up to 0.7%, which is averaged out in the structure that is given."]}, "run_times": {"this_property": ["r²SCAN single point with band energies (4 atoms, 405 k-points, bands at 141 k-points, spin-polarised): 1.7 min on 4 vCPUs (Intel Xeon).", "r²SCAN single point with band energies, 4 runs (4 atoms, 405 k-points, spin-polarised): from 24 s to 29 s (both of those: bands at 320 k-points) on 16 vCPUs (Intel Xeon), summing to 1.8 min.", "BoltzTraP2, band interpolation and Boltzmann transport (4 atoms, 4 bands, 660 irreducible k-points): 15 s on 4 vCPUs (AMD EPYC).", "Together these used 37 vCPU-minutes."]}}